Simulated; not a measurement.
{"formula": "Hg(OH)F", "space_group": "P2_12_12_1", "property": "refractive index and optical absorption", "method": {"name": "r²SCAN by independent particles, moved to HSE06's gap, without excitons, local fields, phonons or spin–orbit coupling", "program": "dft", "known_error": "In our tests on 54 crystals with direct gaps over 1.2 eV, it missed the refractive index measured below the gap by 3% on average, while Abbe numbers were about a quarter too high, and absorption near the edge was often only half the measured."}, "notes": ["If p, d or f levels of Hg form a band edge, spin–orbit coupling mixes them, which can brighten a weak or forbidden transition, though not one that parity forbids.", "The onsets share the error of HSE06's gap. In our tests on 150 semiconductors to which it gave 1 to 4 eV, HSE06 missed the measured gap by 0.3 eV on average, and was up to about 1 eV too narrow in ionic ones.", "The remaining notes are on the crystal's structure and ground state.", "The gap in r²SCAN is typically 20 to 30% too narrow, by our tests."], "caution": "Some of these results are doubtful; see the notes after them.", "values": {"refractive_index_at_long_wavelengths": 1.82, "electronic_permittivity": 3.3, "refractive_index_at_589_nm": 1.86, "refractive_index_at_589_nm_by_polarisation": {"along a": 1.83, "along b": 1.81, "along c": 1.93}, "birefringence_at_long_wavelengths": 0.122, "birefringence_at_589_nm": 0.127, "abbe_number": 25, "onset_of_direct_absorption_at_1_per_μm_eV": 3.48, "onset_above_band_gap_eV": 0.65, "onset_of_direct_absorption_at_10_per_μm_eV": 4.96, "direct_absorption_at_589_nm_per_μm": 0, "efficiency_of_an_ideal_solar_cell_0.5_μm_thick_by_direct_absorption_percent": 1.6}, "structure": {"cell": {"a": 4.945, "b": 5.969, "c": 6.921}, "sites": [["Hg", "4a", 0.2463, 0.0039, 0.1386], ["O", "4a", 0.0361, 0.9023, 0.3891], ["H", "4a", 0.1397, 0.4893, 0.1081], ["F", "4a", 0.0957, 0.392, 0.6109]], "relaxed_in": "r²SCAN", "starting_structure": "a measured one from the Crystallography Open Database"}, "ground_state": {"method": "r²SCAN", "program": "dft", "energy_above_hull_meV_per_atom": 0, "magnetic_order": "none"}, "notes_on_the_results": {"notes": ["Every transition is moved up by 1.15 eV, which makes the least direct gap 3.12 eV, as in HSE06. The band gap in HSE06 is 2.84 eV, and without phonons nothing is absorbed between the two.", "The transition across r²SCAN's least direct gap, at Γ, is weak: its Kane energy 2|p|²/m is 0.07 eV, as a mean over polarisations (0.14 along a, 0.08 along b and 0.00 along c). That is summed over the 2 transitions within about 0.03 eV of the lowest. The first transition at that point whose mean Kane energy is 1 eV or more lies 1.64 eV higher.", "Direct absorption that is under 1 per μm, but can still matter in a thick piece, begins at the least direct gap of 3.12 eV.", "The polarisations' onsets lie close together: their spread, from where one reaches 1 per μm to where all do, is 0.01 eV.", "Up to 10 eV, the mean ε₂, smoothed, has peaks of 2.9 at 6.9 eV and 2.9 at 9.8 eV.", "Sunlight (AM1.5G) offers 2.8 mA/cm² above the band gap of 2.84 eV, of which a film 500 nm thick on a mirror, with no reflection at its front, absorbs 0.7 by direct transitions. With only the radiative loss of a perfect absorber with that gap, a film's efficiency would be 1.6%.", "Spin–orbit coupling, which is left out, narrows the least direct gap by 0.07 eV, and may move the onsets by as much."]}, "run_times": {"this_property": ["HSE06 single point with band energies (16 atoms, 54 k-points, bands at 6 k-points): 42 s on 16 vCPUs (AMD EPYC).", "r²SCAN single point with independent-particle optics, 2 runs (16 atoms, 72 k-points): 20 s (1 k-point for the optics, 23 empty bands) and 2.5 min (46 empty bands) on 4 vCPUs (AMD EPYC).", "Together these used 23 vCPU-minutes."]}}